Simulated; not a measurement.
{"formula": "Rb3In(IO3)6", "space_group": "P-1", "property": "Bader charges", "method": {"name": "r²SCAN, with Bader's analysis of the density", "program": "our DFT code", "known_error": "In our tests on over 100 crystals, our DFT code's and VASP's mean charges of an element differed by 0.01 e in the median, and by about 0.3 e at most, in perchlorates, where our DFT code's match a calculation with all the electrons."}, "notes": ["Sites are numbered by element in the order of the structure's list, and are given only where an element's atoms differ by 0.05 e or more.", "A Bader charge is not an oxidation state: in a salt it's usually smaller, and in an alloy it also counts how the atoms share the space.", "Our own script averages the atoms' charges, and gives any maximum of the density on a bond between two like atoms of a non-metal or metalloid to those atoms.", "The values leave out spin–orbit coupling.", "The remaining notes are on the crystal's structure and ground state.", "The gap in r²SCAN is typically 20 to 30% too narrow, by our tests."], "values": {"mean_charges_e": {"Rb": 0.89, "In": 2.09, "I": 2.7, "O": -1.16}, "charges_of_unlike_sites_e": {"O1": -1.13, "O2": -1.16, "O3": -1.19, "O4": -1.17, "O5": -1.14, "O6": -1.15, "O7": -1.15, "O8": -1.19, "O9": -1.19}, "mean_basin_volumes_Å3": {"Rb": 25.9, "In": 11.8, "I": 16.2, "O": 16.6}}, "structure": {"cell": {"a": 7.091, "b": 7.096, "c": 10.756, "alpha": 88.06, "beta": 71.72, "gamma": 72.76}, "sites": [["Rb", "1a", 0, 0, 0], ["Rb", "2i", 0.1657, 0.0216, 0.6031], ["In", "1e", 0.5, 0.5, 0], ["I", "2i", 0.032, 0.5247, 0.8105], ["I", "2i", 0.4102, 0.4499, 0.3633], ["I", "2i", 0.4413, 0.9627, 0.1901], ["O", "2i", 0.0408, 0.5515, 0.3214], ["O", "2i", 0.0758, 0.2093, 0.1847], ["O", "2i", 0.1686, 0.5401, 0.0504], ["O", "2i", 0.2923, 0.1505, 0.8134], ["O", "2i", 0.3048, 0.8471, 0.3265], ["O", "2i", 0.3389, 0.5668, 0.6151], ["O", "2i", 0.4062, 0.2007, 0.3987], ["O", "2i", 0.4283, 0.8163, 0.0548], ["O", "2i", 0.4732, 0.6026, 0.8157]], "relaxed_in": "r²SCAN", "starting_structure": "a calculated one from the Materials Project"}, "ground_state": {"method": "r²SCAN", "program": "our DFT code", "energy_above_hull_meV_per_atom": 0, "magnetic_order": "none"}, "run_times": {"this_property": ["Our DFT code, r²SCAN single point with Bader charges (28 atoms, 90 k-points): 27 s on 16 vCPUs (AMD EPYC)."]}}